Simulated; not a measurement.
{"formula": "VPd3", "space_group": "P6_3/mmc", "property": "electric field gradients and quadrupole couplings", "method": {"name": "r²SCAN", "program": "our DFT code", "known_error": "In our tests on 74 crystals, none a known magnet or with a U, 83 quadrupole couplings lay typically 10% from the measured ones, but small ones can be far off, and in four salts with nearly degenerate d orbitals Fe's Mössbauer splittings were mostly 1.6 to 3 times too large."}, "notes": ["The gradients are for atoms at rest. Vzz is the tensor's principal value of largest size. A coupling is the size of eQVzz/h, for the isotope's tabulated quadrupole moment Q (Stone, IAEA, INDC(NDS)-0833, 2021).", "The gradient at Pd is what is left of large parts that cancel. In our repeats of gradients over 0.3 × 10²¹ V/m² that passed our other checks, our DFT code's and VASP's sizes differed by over a quarter at 3 of 36 sites of Pd and 12 of 55 of Pt.", "The gradients are those of the magnetic state, whose order, uneven filling of the orbitals or slight distortion can give a site a gradient or an asymmetry that the structure's symmetry forbids. Where it makes a site's atoms differ, the largest is given. An NQR line leaves out the hyperfine field of that order, which would split it.", "The remaining notes are on the crystal's structure and ground state.", "r²SCAN can give a metal moments that are too large, or that the real one lacks, and can choose the wrong order."], "caution": "Some of these results are doubtful; see the notes after them.", "values": {"sites": {"V": {"Vzz_1e21_V_per_m2": -1.02, "asymmetry": 0.0, "Vzz_axis": "along c", "isotope": "51V", "quadrupole_coupling_size_MHz": 1.28, "highest_NQR_line_MHz": 0.274}, "Pd": {"Vzz_1e21_V_per_m2": 4.39, "asymmetry": 0.36, "isotope": "105Pd", "quadrupole_coupling_size_MHz": 70.0, "highest_NQR_line_MHz": 20.5}}}, "structure": {"cell": {"a": 5.474, "c": 4.478}, "sites": [["V", "2c", "1/3", "2/3", 0.25], ["Pd", "6h", 0.8313, 0.6626, 0.25]], "relaxed_in": "r²SCAN", "starting_structure": "a calculated one from the Materials Project"}, "ground_state": {"method": "r²SCAN", "program": "our DFT code", "energy_above_hull_meV_per_atom": 0, "magnetic_order": "antiferromagnetic"}, "notes_on_the_results": {"notes": ["By Löwdin's projections, V's d orbitals hold 3.70 electrons, and dxy + dx²−y² − (dxz + dyz)/2 − dz² is −0.01, with z along the axis of Vzz. These counts move charge from anions to cations, so they compare only between sites with like neighbours, and to about 0.03 electron. A positive imbalance makes Vzz more positive, but uneven p orbitals, which aren't counted, often outweigh it.", "At Pd, a coarser mesh of k-points may change the gradient by up to a quarter, or by 0.04 × 10²¹ V/m² where it is small."]}, "run_times": {"this_property": ["Our DFT code, r²SCAN single point with electric field gradients, 2 runs (8 atoms, spin-polarised): 74 s (2,016 k-points) and 2.1 min (4,050 k-points) on 16 vCPUs (AMD EPYC).", "Our DFT code, r²SCAN single point (8 atoms, 891 k-points, spin-polarised): 2.5 min on 4 vCPUs (Intel Xeon).", "Together these used 63 vCPU-minutes."]}}